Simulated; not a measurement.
{"formula": "Ce2Pd2Cd", "space_group": "P4/mbm", "property": "a calculation that gave no result", "of": {"calculation": "a slab", "settings": {"faces": 3, "most_electrons": 2100, "hybrid_electrons": 1200, "states": true, "thickness": 12, "hybrid": false}, "face": "(1 1 0)", "cut": "1 of 2"}, "method": {"name": "a slab, for the crystal as relaxed in r²SCAN", "program": "dft"}, "notes": ["The remaining notes are on the crystal's structure and ground state.", "r²SCAN leaves the 4f electron of trivalent Ce at the Fermi level, which can make an insulator a metal. A partly filled 4f shell has several states in r²SCAN, and a calculation can end in one that is up to 0.1 eV per atom above the lowest.", "r²SCAN can give a metal moments that are too large, or that the real one lacks, and can choose the wrong order."], "caution": "Some of these results are doubtful; see the notes after them.", "structure": {"cell": {"a": 7.815, "c": 3.902}, "sites": [["Ce", "4g", 0.1749, 0.6749, 0], ["Pd", "4h", 0.3713, 0.8713, 0.5], ["Cd", "2b", 0, 0, 0.5]], "relaxed_in": "r²SCAN", "starting_structure": "a calculated one from the Materials Project"}, "ground_state": {"method": "r²SCAN", "program": "dft", "energy_above_hull_meV_per_atom": 0, "magnetic_order": "antiferromagnetic", "kind_of_order_is_decided_in_this_method": false}, "notes_on_the_results": {"notes": ["Those differ slightly, which adds to the error of any difference between the runs, and can by itself fail a check.", "The slab of (1 1 0) gave no values. A run needed more time or memory than it was given.", "The remaining notes are on the crystal's structure and ground state.", "The magnetic order is undecided, since the lowest states are too close to rank with confidence.", "A distortion to a lower symmetry strains the crystal by up to 0.3%, which is averaged out in the structure that is given."]}, "run_times": {"this_calculation": ["The learned potential PET-OMat, first guess at the structure, which DFT may not use (20 atoms): 10 s on 4 vCPUs (Intel Xeon).", "The learned potential PET-OMat, screening and relaxations of candidate slabs, 4 runs (at most 96 atoms): from 71 s (1 face) to 6.6 min (9 faces) on 16 vCPUs (AMD EPYC), summing to 10 min.", "r²SCAN relaxation in a fixed cell, with its SCF unconverged, 10 runs (40 atoms, spin-polarised, cell with vacuum): from 46 min (25 k-points) to 1.8 h (20 k-points) on 16 vCPUs, summing to 12 h.", "r²SCAN relaxation in a fixed cell, with its SCF unconverged (40 atoms, 25 k-points, spin-polarised, cell with vacuum): 87 min on 32 vCPUs (Intel Xeon).", "r²SCAN relaxation in a fixed cell, out of memory, 4 runs (40 atoms, spin-polarised, cell with vacuum): from 2 s to 3 s (both of those: 20 k-points) on 32 vCPUs, summing to 10 s.", "r²SCAN relaxation in a fixed cell (40 atoms, 20 k-points, spin-polarised, cell with vacuum, 11 steps): 34 min on 16 vCPUs (AMD EPYC).", "r²SCAN single point (40 atoms, 35 k-points, spin-polarised, cell with vacuum): 17 min on 16 vCPUs (AMD EPYC).", "r²SCAN single point, with its SCF unconverged (20 atoms, 420 k-points, spin-polarised): 1.8 h on 16 vCPUs (Intel Xeon).", "r²SCAN single point (20 atoms, 420 k-points, spin-polarised): 73 min on 32 vCPUs (Intel Xeon).", "Together these used 325 vCPU-hours."]}}